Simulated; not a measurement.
{"defect": "N in place of C", "passivant": "H", "place": "6.4 Å into the 4H-SiC from interface 1, the Si face, (0001), of 4H-SiC under SiO₂", "stack": "SiO₂ on the polar faces of 4H-SiC", "series": ["H beside N on the C site of 4H-SiC in a stack of SiO₂ on the polar faces of 4H-SiC, by its depth at interface 1, the Si face, (0001), of 4H-SiC under SiO₂"], "model": "The clean cell has 282 atoms and is 11.1 × 11.1 Å in the plane. It repeats 15 Å of 4H-SiC and 11 Å of amorphous SiO₂, with no vacuum. In the plane the 4H-SiC has r²SCAN's lattice constant (a = 3.078 Å). The film is one small, fully bonded network of about 2.2 g/cm³, which stands in for the glass. Interface 1 has 11 Si–O bonds to the film, with one C adatom on three Si. Interface 2 has eight C–Si and three C–O bonds to the film. The cell is one of 48 networks that were annealed by switching bonds under a model of springs, with eight H atoms on chosen sorts of site. The learned potential PET-MAD relaxed the lowest, and r²SCAN chose among eight for a low energy, a clean gap, a small field in the channel and a usual density. The cell was aged until 47 anneals and pushes with PET-MAD proposed nothing that r²SCAN put 0.01 eV lower. r²SCAN then relaxed its atoms and its period. A real interface has many local structures, and this is only one.", "method": "Plane-wave PAW DFT in our DFT code, with waves that fade out about a cutoff of 510 eV and end at 561, the one k-point (¼, ¼, ¼) and 0.01 eV of Gaussian smearing. The meta-GGA r²SCAN and the screened hybrid HSE06 each relaxed all the atoms, at a fixed lattice. The learned potential PET-MAD, which knows no charge, relaxed 50 starts of the bare defect and 72 with the passivant, and proposed their forms. Rough neutral single points, and then the relaxed states' orbitals, suggested which charges could be stable with the Fermi level between about -0.2 and 3.4 eV on HSE06's scale below. No charge past ±4 was tried, nor past ±2 in a cell that differs from the clean one only by an O atom or an added H. r²SCAN relaxed the likeliest forms, and any that were built by rule, with the charge +1, 0 or −1 when bare and +2, +1 or 0 with the passivant. In each charge that the bare defect or the passivated one held, it also relaxed any new form among the lowest two that another learned potential found from those forms and 32 or more distortions. For the bare and the passivated defect that search had two rounds, whose starts and forms are counted together, repeats included. The second had more and other distortions, and handed up to twice as many forms to r²SCAN. HSE06 relaxed the lowest of them, and further starts. Each charge's lowest state was then solved again with a free spin and a search for lower electronic states. A charge counts only if it stays at the defect, and its periodic images are removed by this study's own solution of Komsa and Pasquarello's model for layered dielectrics. The single points are only of the charges that HSE06 holds. So small a cell can't show a shallow level. A layer's band edges are calculated apart, in the same functional on a k-mesh, and lined up by the potential at its inner atoms. They are the bulk material's, and lack a thin layer's confinement, though a monolayer's are those of the lone sheet. A crystal's have r²SCAN's shift from spin–orbit coupling, which nothing else has, and a glass's lie in the tails of its bands. No energy has vibrations or temperature.", "known_errors": "Against 10 measured activation energies of H₂'s reaction with dangling bonds and of the H's loss, with zero-point terms, HSE06 was 0.35 eV off on average (16% of their size). That missed our marks, but beat predicting no change between like cases. The others' mean misses were: HISS 0.36 eV (17%), r²SCAN 0.39 eV (18%). At the Si and Ge of a channel, its barriers counted from H₂ in the gas were on average 0.33 eV too low (21%), and its energies to free an H atom 0.48 eV too high (18%). Some of the measured barriers count from H₂ dissolved in the oxide, which could move that first error by 0.1 eV (6%) either way. Those are all in Si, SiGe, SiC or SiO₂, and no other material's, passivant's or step's energy was checked. r²SCAN's anharmonic X–H stretches were on average 2.6% from 12 measured ones, some of them on free surfaces. That failed our check, as it did no better between like cases than predicting no change. Against 10 measured levels of dangling bonds at Si and SiC under SiO₂, HSE06 was 0.58 eV off on average (28% of the gap). That failed our check, as it did no better between like cases than predicting no change. On Si its +1/0 levels were on average 0.31 eV too low (28%), and its 0/−1 levels 0.13 eV too high (12%). On SiC those of a C adatom over a second-layer C, which may not be the measured centre, were 2.01 eV too high (62%). On the hollow site, which was tried afterwards, its +1/0 level was 0.43 eV too low (13%), and its 0/−1 level 0.92 eV too high (28%). Against 46 measured levels of main-group defects in bulk crystals, placed in the middle of such stacks' channels, HSE06 gave a value for 43, and was 0.13 eV off on average (7% of the gap). That missed our marks, but beat predicting no change between like cases. Against 24 measured levels of transition metals placed likewise, HSE06 was 0.18 eV off on average (13% of the gap). That passed our check. Against 9 measured levels in insulators, which are less surely assigned, HSE06 gave a value for 7, and was 0.54 eV off on average (8% of the insulator's calculated gap), mostly too low. That missed our marks, but beat predicting no change between like cases. Against 36 measured valence offsets at insulators, HSE06 was 0.73 eV off on average (36% of their size), mostly too low. That missed our marks, but beat predicting no change between like cases. HSE06's isotropic hyperfine couplings were a median of 22% from 9 measured ones. That missed our marks, but beat predicting no change between like cases. This stack's HSE06 barrier for holes from 4H-SiC into amorphous SiO₂, at its (0001) face, is 0.64 eV (23%) under the median of 4 laboratories' measurements, which span 1.1 eV. This stack's HSE06 barrier for electrons from the valence edge of 4H-SiC into amorphous SiO₂, at its (0001) face, is 0.72 eV (12%) under one laboratory's measurement. A 4×4 k-mesh moved r²SCAN's formation energies of seven defects by up to 0.03 eV (about 1%) in a stack on Si that is 12 Å wide, and a Si vacancy's by 0.18 eV (about 5%) in one of 11 Å. The search for forms had one round unless the method says two, and it can miss a lower one, above all in a glass. After one round, a harder search put some charge over 0.1 eV lower in r²SCAN in 18 of 70 random defects, by 0.55 eV on average (19% of those formation energies) and up to 1.3. After two, a third round did so in 8 of 50 others, by 0.47 eV on average (23% of those formation energies) and up to 1.0. A state with fewer than two unpaired electrons had our DFT code's light search for lower electronic states, and its standard one lowered none of 180 such states. In 139 defects, VASP's r²SCAN levels on the same structures differed by 0.02 eV on average (0.8% of the first layer's HSE06 gap). In 73 cases drawn at random, a wider search from another seed found a passivated form over 0.1 eV lower in r²SCAN for 21, by up to 3.44 eV (74% of its binding energy). In 69 cases, VASP's r²SCAN binding energy on the same structures differed by 0.03 eV on average (0.5%).", "notes": ["In HSE06's charge +1 the passivant is beyond a covalent bond's length from every atom of the stack.", "In HSE06's charge +1 and 0 the passivant isn't bonded to N283, as it is in the rest. A level between the two sorts moves the passivant, which may have a barrier.", "The lone interstitial: In HSE06's charge +1 it brings the new bonds Si87–H283 and C102–H283. In HSE06's charge −1 it brings the new bonds Si76–H283, Si81–H283, Si87–H283 and Si116–H283.", "Bare: None of the other charges that were tried gave HSE06 a deep level in that range. This cell can't show a shallow level.", "With the passivant: In charge +2 the atoms ended in different forms in HSE06 and r²SCAN, so part of their difference is one of structure."], "conventions": "Edges, levels and orbitals count from each functional's own valence edge of 4H-SiC, where that layer comes nearest to the bare defect, though a lone interstitial inside that layer counts from the edge at its own place. A built-in field makes that edge vary with depth, which moves any energy that changes the charge. A binding energy is what it takes to remove the passivant, and a reaction energy is negative where passivation gives energy off. An energy at an edge or at mid-gap has the Fermi level there in 4H-SiC, and each defect in its lowest held charge. Atoms keep their numbers in the clean stack, added ones follow those, and z runs across the layers. Each near atom is at its periodic image nearest the defect, so a bond may cross the cell's edge. An IAO charge is an atom's charge in our DFT code's intrinsic atomic orbitals.", "band_edges_eV": {"HSE06": {"4H-SiC": {"valence": 0.0, "conduction": 3.13}, "amorphous SiO₂": {"valence": -2.08, "conduction": 5.39}}, "HISS": {"4H-SiC": {"valence": 0.0, "conduction": 3.67}, "amorphous SiO₂": {"valence": -2.46, "conduction": 6.08}}, "TASK": {"4H-SiC": {"valence": 0.0, "conduction": 2.96}, "amorphous SiO₂": {"valence": -1.91, "conduction": 6.59}}, "r²SCAN": {"4H-SiC": {"valence": 0.0, "conduction": 2.6}, "amorphous SiO₂": {"valence": -1.67, "conduction": 4.69}}, "G₀W₀ from HSE06, in the bulk crystal, on HSE06's scale, with no like correction to the defect's levels": {"known_error": "G₀W₀'s edges aren't shown to be better than the hybrids'. It has no vertex terms or vibrations, its gap of Si is 1.41 eV, or 26% over the 1.12 measured at room temperature, and a start from r²SCAN made seven crystals' gaps 6 to 15% narrower.", "4H-SiC": {"valence": -0.68, "conduction": 3.01}}}, "binding_energy_eV": {"against a free H atom": {"with both in charge +1": {"HSE06": -0.64, "HISS": -0.82, "r²SCAN": -0.54}, "at mid-gap": {"HSE06": 0.45, "HISS": 0.3, "r²SCAN": 0.65}, "at the conduction edge": {"HSE06": 2.01, "HISS": 2.14, "r²SCAN": 1.95}}, "against interstitial H, as found at one place 7.0 Å into the 4H-SiC": {"at mid-gap, where HSE06 gives that the charge +1": {"HSE06": 0.34, "r²SCAN": 0.6}, "at the conduction edge, where HSE06 gives that the charge −1": {"HSE06": 0.79, "r²SCAN": 0.79}}}, "reaction_energy_at_mid-gap_eV": {"exchanging atoms with H₂ molecules": {"HSE06": 1.82, "HISS": 1.96, "r²SCAN": 1.69}}, "effect on the gap of 4H-SiC": {"bare, it has the charge +1 across the gap, as a fixed charge or an ionised donor; with the passivant, it has a deep level in the gap": ["HSE06", "HISS", "TASK", "r²SCAN"]}, "lowest_held_charges_as_the_Fermi_level_rises_through_that_gap": {"bare": {"HSE06": ["+1"], "HISS": ["+1"], "TASK": ["+1"], "r²SCAN": ["+1"]}, "passivated": {"HSE06": ["+2", "0"], "HISS": ["+2", "0"], "TASK": ["+2", "0"], "r²SCAN": ["+2", "0"]}}, "charge_transition_levels_eV": {"bare": "No deep level was found.", "passivated": {"+2/+1, which are never the lowest together in HSE06": {"HSE06": 1.94, "HISS": 2.36, "TASK": 1.85, "r²SCAN": 1.51}, "+2/0": {"HSE06": 1.21, "TASK": 0.93, "r²SCAN": 0.81}, "+1/0, which are never the lowest together in HSE06": {"HSE06": 0.48, "HISS": 0.71, "TASK": 0.01, "r²SCAN": 0.11}}}, "agreement_of_the_functionals": {"spread_of_the_binding_energy_at_mid-gap": "0.35 eV, or 78% of HSE06's binding energy", "all_give_the_reaction_with_the_elements_one_sign": true}, "bare_at_mid-gap_in_HSE06": [{"charge": "+1", "net_spin_moment_mu_B": 0, "atoms": [{"atom": "N283", "bonds_angstrom": {"Si116": 1.9, "Si117": 1.905, "Si110": 1.909, "Si87": 1.924}, "bond_angles_degrees": [108.9, 109.1, 109.2, 109.6, 109.8, 110.2], "iao_charge": -0.91}], "new_bonds_angstrom": {"Si87–N283": 1.92, "Si110–N283": 1.91, "Si116–N283": 1.9, "Si117–N283": 1.9}, "largest_move_of_a_host_atom_angstrom": {"within 5 Å": 0.03, "beyond": 0.02}, "included_correction_for_periodic_images_eV": 0.09}], "passivated_in_HSE06": [{"charge": "+2", "net_spin_moment_mu_B": 0, "atoms": [{"atom": "N283", "bonds_angstrom": {"H284": 1.014, "Si116": 1.882, "Si117": 1.884, "Si110": 1.887}, "bond_angles_degrees": [102.4, 103.5, 105.5, 114.1, 114.5, 114.9], "iao_charge": -0.83}, {"atom": "H284", "bonds_angstrom": {"N283": 1.014}, "iao_charge": 0.26}], "new_bonds_angstrom": {"C42–Si87": 2.16, "Si110–N283": 1.89, "Si116–N283": 1.88, "Si117–N283": 1.88, "N283–H284": 1.01}, "largest_move_of_a_host_atom_angstrom": {"within 5 Å": 0.88, "beyond": 0.06}, "included_correction_for_periodic_images_eV": 0.24}, {"charge": "+1", "net_spin_moment_mu_B": 1, "atoms": [{"atom": "N283", "bonds_angstrom": {"Si110": 1.892, "Si87": 1.905, "Si116": 1.909, "Si117": 1.914}, "bond_angles_degrees": [105.8, 109.6, 109.6, 110.0, 110.1, 111.6], "iao_charge": -0.91}, {"atom": "H284", "bonds_angstrom": {}, "iao_charge": 0.01}], "new_bonds_angstrom": {"Si87–N283": 1.91, "Si110–N283": 1.89, "Si116–N283": 1.91, "Si117–N283": 1.91}, "largest_move_of_a_host_atom_angstrom": {"within 5 Å": 0.04, "beyond": 0.03}, "hirshfeld_spins": {"H284": 0.26, "Si117": 0.07, "Si116": 0.06, "C132": 0.06}, "hyperfine_couplings_MHz": [{"atom": "H284", "isotope": "H-1", "isotropic": 1001.6, "principal_values": [997.8, 1000.2, 1006.8]}, {"atom": "C132", "isotope": "C-13", "isotropic": 26.0, "principal_values": [19.1, 19.2, 39.9]}, {"atom": "C131", "isotope": "C-13", "isotropic": 24.2, "principal_values": [17.7, 17.9, 36.9]}, {"atom": "Si113", "isotope": "Si-29", "isotropic": -36.4, "principal_values": [-36.9, -36.6, -35.5]}], "localised_orbitals": [{"eV": 1.26, "spin": "down", "filling": 0.0, "share_on_the_near_atoms": 0.75, "largest_shares": {"H284": 0.35, "C132": 0.05}}], "included_correction_for_periodic_images_eV": 0.08}, {"charge": "0", "net_spin_moment_mu_B": 0, "atoms": [{"atom": "N283", "bonds_angstrom": {"Si110": 1.849, "Si87": 1.854, "Si116": 1.92, "Si117": 1.931}, "bond_angles_degrees": [95.3, 110.9, 111.0, 111.6, 111.6, 114.8], "iao_charge": -0.94}, {"atom": "H284", "bonds_angstrom": {"Si117": 1.654, "Si116": 1.679}, "bond_angles_degrees": [117.2], "iao_charge": -0.28}], "new_bonds_angstrom": {"Si87–N283": 1.85, "Si110–N283": 1.85, "Si116–N283": 1.92, "Si116–H284": 1.68, "Si117–N283": 1.93, "Si117–H284": 1.65}, "largest_move_of_a_host_atom_angstrom": {"within 5 Å": 0.14, "beyond": 0.02}, "localised_orbitals": [{"eV": 0.0, "spin": "both", "filling": 1.0, "share_on_the_near_atoms": 0.64, "largest_shares": {"H284": 0.24, "C101": 0.06, "C96": 0.06, "C132": 0.06}}], "included_correction_for_periodic_images_eV": 0.0, "near_atoms_angstrom": {"N283": [0.2, 0.85, -0.64], "H284": [-0.2, -0.85, 0.64], "Si117": [1.33, -0.52, 0.12], "Si116": [-1.43, 0.17, 0.11], "C131": [-1.53, 0.29, 1.98], "C132": [1.48, -0.46, 2.01], "C96": [-1.98, -1.49, -0.61], "C101": [1.06, -2.24, -0.62], "Si110": [0.62, 2.51, 0.08], "Si87": [0.19, 0.78, -2.49], "Si113": [-0.65, -2.66, 0.07], "Si147": [0.17, 0.73, 2.66], "C128": [-0.65, -2.7, 1.97], "Si141": [-1.95, -1.46, 2.57], "Si146": [1.06, -2.2, 2.62], "C97": [2.31, 2.94, -0.59], "C94": [-0.66, 3.71, -0.57], "C64": [1.89, 1.24, -3.09], "C62": [-1.09, 2.0, -3.08]}}], "hydrogen's_vibrations_in_r²SCAN": {"charge": "0", "harmonic_modes_of_its_H_with_all_other_atoms_held_per_cm": [1311, 1488, 1743], "their_zero_point_energy_eV": {"H": 0.282, "D": 0.199}}, "higher_forms_with_the_passivant": {"charge +2": {"HSE06": [{"eV_higher": 0.05, "net_spin_moment_mu_B": 0, "new_bonds_angstrom": {"Si86–H284": 1.73, "Si87–N283": 1.93, "C101–H284": 1.09, "Si110–N283": 1.92, "Si116–N283": 1.91, "Si117–N283": 1.9}, "broken_bonds_angstrom": {"Si86–C101": 2.69}}], "r²SCAN": [{"eV_higher": 0.04, "net_spin_moment_mu_B": 0, "new_bonds_angstrom": {"C66–H284": 1.11, "Si80–H284": 1.79, "Si87–N283": 1.92, "Si110–N283": 1.91, "Si116–N283": 1.91, "Si117–N283": 1.91}}, {"eV_higher": 0.08, "net_spin_moment_mu_B": 0, "new_bonds_angstrom": {"Si81–H284": 1.7, "Si87–N283": 1.93, "C96–H284": 1.09, "Si110–N283": 1.93, "Si116–N283": 1.89, "Si117–N283": 1.92}, "broken_bonds_angstrom": {"Si81–C96": 2.66}}, {"eV_higher": 0.68, "net_spin_moment_mu_B": 0, "new_bonds_angstrom": {"Si87–N283": 1.92, "Si110–N283": 1.89, "Si116–N283": 1.88, "Si117–H284": 1.82, "N283–H284": 1.02}}, {"eV_higher": 0.74, "net_spin_moment_mu_B": 0, "new_bonds_angstrom": {"Si87–N283": 1.92, "Si110–N283": 1.89, "Si116–H284": 1.8, "Si117–N283": 1.89, "N283–H284": 1.02}}, {"eV_higher": 1.02, "net_spin_moment_mu_B": 0, "new_bonds_angstrom": {"Si87–N283": 1.98, "Si116–N283": 1.93, "Si117–N283": 1.93, "N283–H284": 1.04}}]}, "charge +1": {"HSE06": [{"eV_higher": 0.12, "net_spin_moment_mu_B": 1, "new_bonds_angstrom": {"Si87–H284": 1.69, "Si110–N283": 1.85, "Si116–N283": 1.85, "Si117–N283": 1.85, "N283–H284": 1.12}}], "r²SCAN": [{"eV_higher": 0.06, "net_spin_moment_mu_B": 1, "new_bonds_angstrom": {"Si87–H284": 1.67, "Si110–N283": 1.85, "Si116–N283": 1.85, "Si117–N283": 1.85, "N283–H284": 1.13}}, {"eV_higher": 0.12, "net_spin_moment_mu_B": 1, "new_bonds_angstrom": {"Si87–N283": 1.95, "Si110–N283": 1.89, "Si116–N283": 1.89, "Si117–N283": 1.92}}, {"eV_higher": 0.15, "net_spin_moment_mu_B": 1, "new_bonds_angstrom": {"Si87–N283": 1.93, "Si110–N283": 1.91, "Si116–N283": 1.91, "Si117–N283": 1.91}}, {"eV_higher": 0.3, "net_spin_moment_mu_B": 1, "new_bonds_angstrom": {"Si87–N283": 1.88, "Si110–N283": 1.87, "Si116–H284": 1.72, "Si117–N283": 1.86, "N283–H284": 1.07}}, {"eV_higher": 0.7, "net_spin_moment_mu_B": 1, "new_bonds_angstrom": {"Si86–H284": 1.64, "Si87–N283": 1.95, "C101–H284": 1.13, "Si110–N283": 1.92, "Si116–N283": 1.9, "Si117–N283": 1.91}, "broken_bonds_angstrom": {"Si86–C101": 2.77}}]}, "charge 0": {"r²SCAN": [{"eV_higher": 0.06, "net_spin_moment_mu_B": 0, "new_bonds_angstrom": {"Si87–N283": 1.96, "Si87–H284": 1.68, "Si110–N283": 1.85, "Si116–N283": 1.93, "Si116–H284": 1.7, "Si117–N283": 1.85}}, {"eV_higher": 0.11, "net_spin_moment_mu_B": 0, "new_bonds_angstrom": {"Si87–N283": 1.96, "Si87–H284": 1.68, "Si110–N283": 1.85, "Si116–N283": 1.85, "Si117–N283": 1.93, "Si117–H284": 1.7}}, {"eV_higher": 0.44, "net_spin_moment_mu_B": 0, "new_bonds_angstrom": {"Si80–H284": 1.83, "Si81–H284": 1.81, "Si86–H284": 1.8, "Si87–N283": 1.94, "Si110–N283": 1.9, "Si113–H284": 1.8, "Si116–N283": 1.91, "Si117–N283": 1.91}}]}}, "run_times": ["r²SCAN relaxation in our DFT code, 25 runs (282 to 283 atoms): 48 to 201 s each on 16 vCPUs (AMD EPYC).", "search of the defect's forms with the learned potential PET-MAD, 6 runs (282 to 283 atoms): 325 to 900 s each on 16 vCPUs (AMD EPYC, Intel Xeon).", "r²SCAN single point with a search for lower states in our DFT code, 5 runs (282 to 283 atoms): 88 to 113 s each on 16 vCPUs (AMD EPYC).", "r²SCAN rough single points on the proposed forms in our DFT code, 13 runs (282 to 283 atoms): 55 to 120 s each on 16 vCPUs (AMD EPYC, AMD EPYC 9755, Intel Xeon 6975P-C).", "relaxations with a learned potential, and not DFT, 14 runs (282 to 283 atoms): 5 to 14 s each on one shared H100.", "HSE06 relaxation in our DFT code, 8 runs (282 to 283 atoms): 197 to 451 s each on 16 vCPUs (AMD EPYC).", "HSE06 single point with a search for lower states in our DFT code, 4 runs (282 to 283 atoms): 28 to 41 s each on one H200.", "HSE06 relaxation in our DFT code, 8 runs (282 to 283 atoms): 14 to 26 s each on one H100.", "HSE06 single point with a search for lower states in our DFT code, 4 runs (282 to 283 atoms): 30 to 42 s each on one H100.", "HISS single point with a search for lower states in our DFT code, 2 runs (282 atoms): 52 to 53 s each on one H200.", "TASK single point with a search for lower states in our DFT code, 2 runs (282 atoms): 84 to 85 s each on 16 vCPUs (AMD EPYC).", "r²SCAN relaxation in our DFT code, 29 runs (283 atoms): 10 to 28 s each on one H100.", "r²SCAN single point with a search for lower states in our DFT code, 3 runs (283 atoms): 13 to 14 s each on one H100.", "HISS single point with a search for lower states in our DFT code, 3 runs (283 atoms): 45 to 64 s each on one H100.", "TASK single point with a search for lower states in our DFT code, 3 runs (283 atoms): 11 to 15 s each on one H100.", "r²SCAN displacements of hydrogen in our DFT code (283 atoms): 233 s on 16 vCPUs (AMD EPYC 9755)."]}